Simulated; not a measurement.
{"formula": "Ti2Rh5GaB2", "space_group": "P4/mbm", "property": "relaxed structure and formation energy", "method": {"name": "r²SCAN", "program": "dft", "known_error": "On alloys and other crystals with few anions or none in our tests, it missed measured formation enthalpies by 0.05 eV per atom and volumes by 1.5% on average. Its competing phases and elements may have used any of our builds. Put on one zero, their energies agreed within 0.13 meV per atom in nine of ten, but about one magnetic run in fifty ended in another state."}, "notes": ["A learned potential took the relaxation's first steps, and DFT finished it. No distortion of lower symmetry was looked for, except any that an order of spins or orbitals brings, so the crystal may be unstable against one.", "The hull is built from a list of measured and predicted phases of these elements, in the same method. Most of those were relaxed by a learned potential and then loosely by DFT, which in a few left the potential's cell as it was.", "In our tests the cohesive energies of 22 transition metals missed by 0.4 eV per atom on average, and a compound carries its elements' errors in proportion.", "The states at the Fermi level are averaged over about 0.1 eV.", "A label such as Rh1 counts that element's sites, in the structure's order.", "Our list of phases has no other structure of this formula, so none was compared."], "caution": "Some of these results are doubtful; see the notes after them.", "structure": {"cell": {"a": 9.112, "c": 3.026}, "sites": [["Ti", "4g", 0.1748, 0.6748, 0], ["Rh", "2c", 0, 0.5, 0.5], ["Rh", "8j", 0.0718, 0.2151, 0.5], ["Ga", "2a", 0, 0, 0], ["B", "4g", 0.3748, 0.8748, 0]], "relaxed_in": "r²SCAN", "before_relaxation": {"source": "a guess, made by putting other elements into a known structure and scaling its cell", "space_group": "P4/mbm", "cell": {"a": 8.945, "c": 3.179}, "sites": [["Ti", "4g", 0.1755, 0.6755, 0], ["Rh", "2c", 0, 0.5, 0.5], ["Rh", "8j", 0.0703, 0.2205, 0.5], ["Ga", "2a", 0, 0, 0], ["B", "4g", 0.3784, 0.8784, 0]]}}, "values": {"formation_energy_eV_per_atom": -0.788, "energy_above_hull_meV_per_atom": 19, "cohesive_energy_eV_per_atom": 5.97, "band_gap_eV": 0.0, "states_at_fermi_level_per_eV_per_atom": 0.46, "unenhanced_sommerfeld_coefficient_mJ_per_K2_per_mol_of_atoms": 1.09, "density_g_per_cm3": 9.28, "volume_Å3_per_atom": 12.56, "magnetic_order": "antiferromagnetic", "kind_of_order_is_decided_in_this_method": false, "net_moment_μB_per_formula_unit": 0.0, "dimensions_of_bonding": 3, "is_polar": false, "nearest_neighbours_Å": {"Rh–B": 2.15, "Rh–Ga": 2.56, "Ti–B": 2.58}, "neighbours": {"Ti": "3 B (1 at 2.58 and 2 at 2.77 Å), 10 Rh (2 at 2.71, 4 at 2.78 and 4 at 2.89 Å) and 2 Ti at 3.03 Å", "Rh1": "4 B at 2.21 Å, 6 Rh (4 at 2.68 and 2 at 3.03 Å) and 4 Ti at 2.71 Å", "Rh2": "2 B at 2.15 Å (89° apart), 2 Ga at 2.56 Å, 6 Rh at 2.68 to 3.03 Å and 4 Ti (2 at 2.78 and 2 at 2.89 Å)", "Ga": "8 Rh at 2.56 Å [cube]", "B": "6 Rh (4 at 2.15 and 2 at 2.21 Å) and 3 Ti (1 at 2.58 and 2 at 2.77 Å)"}, "shortest_distances_of_other_pairs_Å": {"Ga–Ga": 3.03, "Ti–Ga": 3.36}, "lowest_mixture_of_other_formulas": [{"formula": "Ti2Rh6B", "space_group": "Fm-3m", "share_of_atoms": 0.6, "formation_energy_eV_per_atom": -0.731, "structure_is_from": "the Materials Project"}, {"formula": "TiB2", "space_group": "P6/mmm", "share_of_atoms": 0.2, "formation_energy_eV_per_atom": -1.115, "structure_is_from": "the Materials Project"}, {"formula": "RhGa", "space_group": "Pm-3m", "share_of_atoms": 0.2, "formation_energy_eV_per_atom": -0.727, "structure_is_from": "the Materials Project"}], "energy_above_that_mixture_meV_per_atom": 19}, "notes_on_the_results": {"notes": ["The formation energy is relative to ω-Ti (lower in r²SCAN than its usual form), fcc Rh, α-Ga and α-rhombohedral B.", "The magnetic order is undecided, since the lowest states are too close to rank with confidence. DFT often gives a metal weak moments that the real one lacks, so this one's may not be real."]}, "run_times": {"relaxation_and_ground_state": ["The learned potential PET-MAD, first guess at the structure, which DFT may not use (20 atoms): 18 s on 4 vCPUs (AMD EPYC).", "r²SCAN single point, 5 runs (20 atoms): from 17 s (126 k-points, light settings) to 42 s (128 k-points, spin-polarised, light settings) on 4 vCPUs, summing to 2.7 min.", "r²SCAN single point, 10 runs (spin-polarised): from 13 s (20 atoms, 162 k-points, light settings) to 82 s (20 atoms, 352 k-points) on 16 vCPUs, summing to 6.3 min.", "r²SCAN relaxation, 3 runs (20 atoms, spin-polarised): from 19 s (144 k-points, 6 steps) to 3.2 min (352 k-points, 6 steps) on 16 vCPUs, summing to 4.6 min.", "r²SCAN single point, 4 runs (40 atoms, spin-polarised, light settings): from 46 s to 2.1 min (both of those: 72 k-points) on 16 vCPUs, summing to 5.6 min.", "r²SCAN single point with band energies (20 atoms, 352 k-points, bands at 174 k-points, spin-polarised): 3.1 min on 16 vCPUs (Intel Xeon).", "Together these used 5.4 vCPU-hours."]}}